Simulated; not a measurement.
{"formula": "Pd6In5Ga", "space_group": "Cmmm", "property": "Bader charges", "method": {"name": "r²SCAN, with Bader's analysis of the density", "program": "our DFT code", "known_error": "In our tests on over 100 crystals, our DFT code's and VASP's mean charges of an element differed by 0.01 e in the median, and by about 0.3 e at most, in perchlorates, where our DFT code's match a calculation with all the electrons."}, "notes": ["Sites are numbered by element in the order of the structure's list, and are given only where an element's atoms differ by 0.05 e or more.", "A Bader charge is not an oxidation state: in a salt it's usually smaller, and in an alloy it also counts how the atoms share the space.", "Our own script averages the atoms' charges, and gives any maximum of the density on a bond between two like atoms of a non-metal or metalloid to those atoms.", "Electrons between the atoms, as in an electride, count as an atom's unless the density has a maximum there."], "structure": {"cell": {"a": 4.559, "b": 13.765, "c": 6.507}, "sites": [["Pd", "4k", 0, 0, 0.2665], ["Pd", "8n", 0, 0.3458, 0.2597], ["In", "2b", 0.5, 0, 0], ["In", "4i", 0, 0.1697, 0], ["In", "4j", 0, 0.1709, 0.5], ["Ga", "2c", 0.5, 0, 0.5]], "relaxed_in": "r²SCAN", "starting_structure": "a calculated one from the Alexandria database"}, "values": {"mean_charges_e": {"Pd": -0.6, "In": 0.61, "Ga": 0.54}, "charges_of_unlike_sites_e": {"Pd1": -0.55, "Pd2": -0.63, "In1": 0.67, "In2": 0.56, "In3": 0.64}, "mean_basin_volumes_Å3": {"Pd": 18.2, "In": 16.4, "Ga": 12.8}}, "ground_state": {"method": "r²SCAN", "program": "our DFT code", "energy_above_hull_meV_per_atom": 31, "magnetic_order": "none"}, "run_times": {"this_property": ["Our DFT code, r²SCAN single point with Bader charges (12 atoms, 432 k-points): 46 s on 4 vCPUs (AMD EPYC)."]}}